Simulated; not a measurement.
{"formula": "BaCaNi3", "space_group": "P3m1", "property": "optical response and colour of a metal", "method": {"name": "r²SCAN+rVV10", "program": "dft", "known_error": "In our tests on 21 metals, its reflectance near 633 nm missed the measured one by 4 percentage points in the median, but by 19 to 28 in copper, TiN and AuAl₂, and in an earlier test by 38 in VN."}, "notes": ["The spectrum is that of independent particles, without local fields or spin–orbit coupling. The free electrons' damping isn't calculated, but taken as 0.1 eV. The transitions between bands are smeared by 0.1 eV, and their lifetimes, which would smooth peaks and dips, are left out.", "A reflectance is a flat surface's at normal incidence, and the colour is that of its mirror reflection in daylight. They and ε are means over polarisations. The film is free-standing and has that mean ε, and the sunlight is AM1.5G. The sphere is far smaller than the wavelength, and a value for a range is a mean over photon energy.", "These are the figures of the magnetic order that is given, and can change much with that order. The plasma energy and colour can be far off if the moments are false. Local fields would change ε most for light polarised perpendicular to its layers.", "The lowest plasmon is taken as the first energy at which ε₁ rises through zero with an ε₂ under 2, or under 5 if that zero is sharp. The strongest peak of energy loss can lie far higher. Over 8 eV ε₁ often grazes zero, so the plasmon can be many eV wide, and another zero could have counted. Its energy hasn't been tested against measurement."], "caution": "The crystal's structure or ground state is in some doubt; see the notes after the results.", "values": {"unscreened_plasma_energy_of_free_electrons_eV": 2.89, "least_unscreened_plasma_energy_over_polarisations_eV": 2.25, "polarisation_of_plasmon_and_onset": "across c", "lowest_plasmon_eV": 8.04, "interband_onset_eV": null, "reflectance_percent": {"450 nm": 48, "550 nm": 49, "633 nm": 52, "650 nm": 53}, "permittivity_at_633_nm": {"ε1": -3.3, "ε2": 11}, "interband_ε2": {"0.5 eV": 70, "0.75 eV": 46, "1 eV": 28, "1.25 eV": 19, "1.5 eV": 14, "2 eV": 11, "3 eV": 7.9, "5 eV": 3.3}, "plasmonic_quality_−ε1/ε2_at_633_nm": 0.3, "colour_CIELAB": {"L*": 76, "a*": 2, "b*": 1, "C*": 2}, "sunlight_absorbed_by_an_opaque_piece_percent": 43, "daylight_through_a_10_nm_film_percent": 39, "width_of_hyperbolic_range_eV": 0.0, "absorption_of_a_small_sphere_in_water_um2_per_um3": {"400 to 700 nm": 26, "700 to 1350 nm": 7.5}, "mean_interband_ε2_from_800_to_2500_nm": 33}, "structure": {"cell": {"a": 4.056, "c": 8.593}, "sites": [["Ba", "1a", 0, 0, 0], ["Ca", "1b", "1/3", "2/3", 0.4506], ["Ni", "1a", 0, 0, 0.6734], ["Ni", "1b", "1/3", "2/3", 0.7528], ["Ni", "1c", "2/3", "1/3", 0.7037]], "relaxed_in": "r²SCAN+rVV10", "starting_structure": "a calculated one from the Open Quantum Materials Database"}, "ground_state": {"method": "r²SCAN+rVV10", "program": "dft", "energy_above_hull_meV_per_atom": 62, "magnetic_order": "ferromagnetic", "kind_of_order_is_decided_in_this_method": false}, "notes_on_the_results": {"notes": ["The free electrons' plasma energy is 2.89 eV (3.2 across c and 2.2 along c). The plasmon is given for light polarised across c, where the crystal conducts best. With the transitions between bands, the lowest plasmon lies at 8.04 eV, where that polarisation's ε₁ rises through zero and ε₂, with the free electrons' part, is 1.1.", "For light polarised across c, the ε₂ of the transitions between bands is already over 1 at 0.3 eV, the lowest energy that is looked at, so no onset is given. A clear window, in which it stays under 1 just above the plasmon, is looked for only where the plasmon lies under 5 eV.", "At 633 nm, by axis, ε is −6.1 + 11i across c and 2.2 + 11i along c. Depending on the polarisation, it reflects 58% across c and 41% along c, a contrast of 17 points.", "The absorption of a small sphere of it in water has no strong, clear peak between 0.5 and 5 eV, but rises to 125 μm² per μm³ by 5 eV. The sphere's plasmon needs ε₁ near −3.5 and a small ε₂.", "From 1.36 eV to 3.03 eV, ε₁ is negative for one polarisation and positive for another, and that is the widest of several such stretches. But to count as hyperbolic it has to be larger in size than ε₂ in both, and no such range is 0.05 eV wide. Within that stretch it comes nearest at 2.52 eV, where ε is −4.5 + 9.2i across c and 2.5 + 9.4i along c.", "The remaining notes are on the crystal's structure and ground state.", "The magnetic order is undecided, since the lowest states are too close to rank with confidence. DFT often gives a metal weak moments that the real one lacks, so this one's may not be real."]}, "run_times": {"this_property": ["r²SCAN+rVV10 single point with independent-particle optics (5 atoms, 882 k-points, 98 bands, k·p interpolation between the k-points, spin-polarised): 66 s on 16 vCPUs (AMD EPYC)."]}}